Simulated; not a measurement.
{"formula": "LiTl2RhBr6", "space_group": "P-3m1", "property": "relaxed structure and formation energy", "method": {"name": "r²SCAN+rVV10", "program": "our DFT code"}, "notes": ["The values with spin–orbit coupling rest on a further run, with no atom moved. All the others leave it out. In our tests on six compounds, our DFT code and VASP differed by 0.01 eV per atom on average in the coupling's effect on the formation energy.", "The hull is built from a list of measured and predicted phases of these elements, in the same method. Most of those were relaxed by a learned potential and then loosely by DFT, which in a few left the potential's cell as it was.", "In our tests the cohesive energies of 22 transition metals missed by 0.4 eV per atom on average, and a compound carries its elements' errors in proportion.", "Without spin–orbit coupling, which lowers free atoms of Tl, Pb, Bi and Po, the cohesive energy is too high.", "The formation energy is relative to bcc Li, hcp Tl, fcc Rh and solid Br₂.", "Our list of phases has no other structure of this formula, so none was compared.", "In our tests on compounds of Rh, Ir, Pd, Pt or Au with oxygen or a halogen, the gap in r²SCAN+rVV10 was typically 30 to 50% narrower than HSE06's, which may itself be too wide.", "With spin–orbit coupling a gap in r²SCAN+rVV10 is usually too narrow, so it needn't be nearer the real one than the gap without."], "structure": {"cell": {"a": 7.174, "c": 6.245}, "sites": [["Li", "1a", 0, 0, 0], ["Tl", "2d", "1/3", "2/3", 0.3038], ["Rh", "1b", 0, 0, 0.5], ["Br", "6i", 0.1641, 0.8359, 0.7296]], "relaxed_in": "r²SCAN+rVV10", "before_relaxation": {"source": "a calculated one, made by putting other elements into a structure from the Materials Project or the Crystallography Open Database and relaxing it with the learned potential PET-OMat", "space_group": "P-3m1", "cell": {"a": 7.483, "c": 6.556}, "sites": [["Li", "1a", 0, 0, 0], ["Tl", "2d", "1/3", "2/3", 0.3505], ["Rh", "1b", 0, 0, 0.5], ["Br", "6i", 0.1571, 0.8429, 0.7246]]}}, "values": {"formation_energy_eV_per_atom": -0.955, "energy_above_hull_meV_per_atom": 4, "cohesive_energy_eV_per_atom": 3.06, "band_gap_eV": 1.58, "gap_is_direct": false, "least_direct_gap_eV": 1.68, "density_g_per_cm3": 5.95, "volume_Å3_per_atom": 27.83, "magnetic_order": "none", "formation_energy_with_spin_orbit_eV_per_atom": -0.916, "band_gap_with_spin_orbit_eV": 1.47, "least_direct_gap_with_spin_orbit_eV": 1.62, "dimensions_of_bonding": 3, "is_polar": false, "nearest_neighbours_Å": {"Rh–Br": 2.49, "Li–Br": 2.65, "Tl–Br": 3.39}, "neighbours": {"Li": "6 Br at 2.65 Å [LiBr₆ octahedron, angles 84 to 96°]", "Tl": "9 Br (3 at 3.39 and 6 at 3.59 Å) [3 more Br at 4.16 Å]", "Rh": "6 Br at 2.49 Å [RhBr₆ octahedron]", "Br": "1 Rh at 2.49 Å, 1 Li at 2.65 Å and 3 Tl (1 at 3.39 and 2 at 3.59 Å)"}, "shortest_distances_of_other_pairs_Å": {"Li–Rh": 3.12}, "lowest_mixture_of_other_formulas": [{"formula": "Tl3Rh2Br9", "space_group": "P6_3/mmc", "share_of_atoms": 0.7, "formation_energy_eV_per_atom": -0.737, "structure_is_by_analogy": true}, {"formula": "LiBr", "space_group": "Fm-3m", "share_of_atoms": 0.2, "formation_energy_eV_per_atom": -1.736, "structure_is_from": "the Materials Project"}, {"formula": "TlBr", "space_group": "Pm-3m", "share_of_atoms": 0.1, "formation_energy_eV_per_atom": -0.954, "structure_is_from": "the Materials Project"}], "energy_above_that_mixture_meV_per_atom": 4}, "notes_on_the_results": {"notes": ["DFT reaches this structure both by itself and after a learned potential has taken the relaxation's first steps. No distortion of lower symmetry was looked for, except any that an order of spins or orbitals brings, so the crystal may be unstable against one.", "Through its 6 Br, Li shares faces with 2 Rh, edges with 6 Tl, and corners with 6 Tl. Through its 9 Br, Tl shares faces with 3 Tl and 3 Rh, edges with 3 Li, and corners with 3 Li and 6 Tl. Through its 6 Br, Rh shares faces with 2 Li and 6 Tl.", "No moments survive from a start with parallel spins.", "The band gap is indirect, from a point near k = (0.37, 0.26, 0) to L. The least direct gap lies at M. Here k is in the reciprocal axes of the conventional cell."], "on_the_method": {"known_error": "On compounds with a large volume per atom in our tests, it missed measured formation enthalpies by 0.06 eV per atom and volumes by 1.7% on average. Its competing phases and elements may have used any of our builds. Put on one zero, their energies agreed within 0.13 meV per atom in nine of ten, but about one magnetic run in fifty ended in another state."}}, "run_times": {"relaxation_and_ground_state": ["The learned potential PET-MAD, first guess at the structure, which DFT may not use (10 atoms): 23 s on 4 vCPUs (AMD EPYC).", "Our DFT code, r²SCAN+rVV10 single point, 3 runs (10 atoms): from 5 s (36 k-points) to 25 s (48 k-points, spin-polarised) on 4 vCPUs (Intel Xeon), summing to 39 s.", "Our DFT code, r²SCAN+rVV10 relaxation, 3 runs (10 atoms): from 7 s (3×3×3 k-mesh, 5 steps) to 28 s (48 k-points, 6 steps) on 4 vCPUs (Intel Xeon), summing to 58 s.", "Our DFT code, r²SCAN+rVV10 relaxation (10 atoms, 162 k-points, 2 steps): 4 s on 16 vCPUs (AMD EPYC).", "Our DFT code, r²SCAN+rVV10 single point with band energies, 2 runs (10 atoms, 48 k-points): 7 s (bands at 53 k-points) and 11 s (bands at 56 k-points) on 16 vCPUs (Intel Xeon).", "Our DFT code, r²SCAN+rVV10+SOC single point with band energies, 2 runs (10 atoms, 36 k-points): 5 s (bands at 10 k-points) and 14 s (with a search for the band edges over many further k-points) on 16 vCPUs.", "Together these used 19 vCPU-minutes."]}}